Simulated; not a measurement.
{"formula": "Na2InAcF8", "space_group": "P2/m", "property": "band gap", "method": {"name": "HSE06, without phonons or spin–orbit coupling, but for the values that name the coupling", "program": "dft"}, "notes": ["The change that spin–orbit coupling makes to the gap is from HSE06 made self-consistent with it.", "Coordinates of k are in the reciprocal axes of the conventional cell."], "structure": {"cell": {"a": 4.056, "b": 7.709, "c": 5.505, "beta": 92.3}, "sites": [["Na", "2i", 0, 0.2233, 0], ["In", "1g", 0.5, 0, 0.5], ["Ac", "1h", 0.5, 0.5, 0.5], ["F", "2m", 0.062, 0, 0.2795], ["F", "2n", 0.0026, 0.5, 0.7567], ["F", "4o", 0.4497, 0.2217, 0.7342]], "relaxed_in": "r²SCAN", "starting_structure": "a calculated one from the Alexandria database"}, "values": {"band_gap_eV": 6.81, "gap_type": "indirect", "valence_top_at": "zone-boundary point k = (0.5, 0.5, 0)", "conduction_bottom_at": "Γ", "least_direct_gap_eV": 6.85, "least_direct_gap_at": "Γ", "band_gap_with_spin_orbit_eV": 6.79, "least_direct_gap_with_spin_orbit_eV": 6.86}, "ground_state": {"method": "r²SCAN", "program": "dft", "energy_above_hull_meV_per_atom": 71, "band_gap_eV": 5.4, "band_gap_with_spin_orbit_eV": 5.39, "magnetic_order": "none"}, "notes_on_the_results": {"on_the_method": {"known_error": "In our tests on 19 halides to which it gave over 6 eV, HSE06 was 2 eV narrower than the measured gap on average."}}, "run_times": {"this_property": ["HSE06 single point with band energies (12 atoms, 45 k-points, bands at 7 k-points): 37 s on 16 vCPUs (Intel Xeon).", "HSE06 single point (12 atoms, 24 k-points): 13 s on 16 vCPUs (Intel Xeon).", "HSE06+SOC single point (12 atoms, 24 k-points): 2.5 min on 32 vCPUs (Intel Xeon).", "Together these used 93 vCPU-minutes."]}}